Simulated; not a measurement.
{"formula": "LiBa4CuO4(CO3)2", "space_group": "I-42m", "property": "relaxed structure and formation energy", "method": {"name": "r²SCAN", "program": "dft", "known_error": "On oxides and halides in our tests, it missed measured formation enthalpies by 0.07 eV per atom and volumes by 1% on average. Its competing phases and elements may have used any of our builds. Put on one zero, their energies agreed within 0.13 meV per atom in nine of ten, but about one magnetic run in fifty ended in another state."}, "notes": ["A learned potential took the relaxation's first steps, and DFT finished it. No distortion of lower symmetry was looked for, except any that an order of spins or orbitals brings, so the crystal may be unstable against one.", "The hull is built from a list of measured and predicted phases of these elements, in the same method. Most of those were relaxed by a learned potential and then loosely by DFT, which in a few left the potential's cell as it was.", "In our tests the cohesive energies of 22 transition metals missed by 0.4 eV per atom on average, and a compound carries its elements' errors in proportion.", "A label such as O1 counts that element's sites, in the structure's order.", "Our list of phases has no other structure of this formula, so none was compared.", "In our tests on oxides and fluorides of Cu or Ag that is beyond divalent, the gap in r²SCAN was typically 45 to 65% narrower than HSE06's, which may itself be too wide."], "structure": {"cell": {"a": 5.761, "c": 15.256}, "sites": [["Li", "2a", 0, 0, 0], ["Ba", "8h", 0, 0.5, 0.1178], ["Cu", "2b", 0, 0, 0.5], ["C", "4e", 0, 0, 0.2262], ["O", "4e", 0, 0, 0.1409], ["O", "8i", 0.1381, 0.1381, 0.2666], ["O", "8i", 0.2269, 0.2269, 0.5015]], "relaxed_in": "r²SCAN", "before_relaxation": {"source": "a calculated one from the Materials Project", "space_group": "I-42m", "cell": {"a": 5.837, "c": 15.522}, "sites": [["Li", "2a", 0, 0, 0], ["Ba", "8h", 0, 0.5, 0.1175], ["Cu", "2b", 0, 0, 0.5], ["C", "4e", 0, 0, 0.2284], ["O", "4e", 0, 0, 0.1435], ["O", "8i", 0.1376, 0.1376, 0.2685], ["O", "8i", 0.2279, 0.2279, 0.5019]]}}, "values": {"formation_energy_eV_per_atom": -2.317, "energy_above_hull_meV_per_atom": 0, "cohesive_energy_eV_per_atom": 5.5, "band_gap_eV": 1.43, "gap_is_direct": false, "least_direct_gap_eV": 1.95, "density_g_per_cm3": 5.27, "volume_Å3_per_atom": 14.07, "magnetic_order": "none", "dimensions_of_bonding": 3, "is_polar": false, "nearest_neighbours_Å": {"C–O": 1.28, "Cu–O": 1.85, "Li–O": 2.15, "Ba–O": 2.71}, "neighbours": {"Li": "6 O (2 at 2.15 and 4 at 2.23 Å) [LiO₆ octahedron]", "Ba": "10 O at 2.71 to 3.18 Å", "Cu": "4 O at 1.85 Å [CuO₄ square]", "C": "3 O (2 at 1.28 and 1 at 1.30 Å)", "O1": "1 C at 1.30 Å, 1 Li at 2.15 Å and 4 Ba at 2.90 Å", "O2": "1 C at 1.28 Å and 4 Ba (2 at 2.84 and 2 at 3.18 Å)", "O3": "1 Cu at 1.85 Å, 1 Li at 2.23 Å and 4 Ba (2 at 2.71 and 2 at 2.74 Å)"}, "shortest_distances_of_other_pairs_Å": {"Ba–C": 3.32, "Li–Ba": 3.4, "Ba–Cu": 3.4, "Ba–Ba": 3.6}, "lowest_mixture_of_other_formulas": [{"formula": "BaCO3", "space_group": "Pnma", "share_of_atoms": 0.556, "formation_energy_eV_per_atom": -2.45, "structure_is_from": "the Materials Project"}, {"formula": "Ba4Cu2O7", "space_group": "P2_1/c", "share_of_atoms": 0.361, "formation_energy_eV_per_atom": -2.115, "structure_is_by_analogy": true}, {"formula": "Li2O", "space_group": "Fm-3m", "share_of_atoms": 0.083, "formation_energy_eV_per_atom": -1.982, "structure_is_from": "the Materials Project"}], "energy_above_that_mixture_meV_per_atom": -27}, "notes_on_the_results": {"notes": ["Through its 6 O, Li shares faces with 8 Ba, and corners with 4 Cu and 2 C. Through its 10 O, Ba shares faces with 2 Li and 6 Ba, edges with 2 Cu and 2 C, and corners with 10 Ba and 2 C. Through its 4 O, Cu shares edges with 8 Ba, and corners with 4 Li. Through its 3 O, C shares edges with 4 Ba, and corners with 1 Li and 4 Ba.", "The formation energy is relative to bcc Li, bcc Ba, fcc Cu, graphite and O₂ molecules.", "The relaxed crystal is itself among the listed phases, one from the Materials Project, and the Materials Project or the COD lists a sample in its space group.", "No moments survive from a start with parallel spins.", "The band gap is indirect, from the zone-boundary point k = (0, 0, 1) to the zone-boundary point k = (0.5, 0.5, 0). The least direct gap lies at the zone-boundary point k = (0.5, 0.5, 0). Here k is in the reciprocal axes of the conventional cell."]}, "run_times": {"relaxation_and_ground_state": ["r²SCAN single point, 2 runs (18 atoms): 19 s (32 k-points, spin-polarised) and 22 s (147 k-points) on 4 vCPUs (AMD EPYC).", "r²SCAN relaxation (18 atoms, 32 k-points, 6 steps): 20 s on 4 vCPUs (AMD EPYC).", "r²SCAN single point with band energies, 2 runs (18 atoms, 32 k-points): 17 s (bands at 16 k-points) and 30 s (bands at 41 k-points) on 4 vCPUs (AMD EPYC).", "Together these used 7.2 vCPU-minutes."]}}